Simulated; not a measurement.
{"material": "amorphous SiO₂/largely crystalline HfO₂ with an oxide layer of 50% La and 50% Ra", "family": "dipole layers between amorphous silica and largely crystalline hafnia", "design": {"dopant": "La", "codopant": "Ra", "share": 50}, "added_cations_1e14_per_cm2": {"La": 3.63, "Ra": 3.63}, "method": "Learned potentials made this structure. NEP89 quenched the two films, and PET-MAD relaxed them, and then, with every mass set to 25 u, melted the middle of the stack at 5000 K, held it at 3200 K for 4.5 ps, cooled it to 1400 K in 9 ps and then to 100 K, and relaxed it. r²SCAN at 500 eV (PAW, Γ point, dipole correction) then relaxed it for up to 12 steps, towards 0.12 eV/Å. Atoms tagged 0 stayed where the potentials put them, and those tagged 2 moved as one body. The undoped stacks' and crystalline oxides' values were calculated beforehand in the DFT code, with the same PAW files. A threshold shift is the vacuum step of a blank, which is the same stack with a layer of HfO₂, less this stack's.", "check_against_measurements": "This method missed its check: for six elements, differences between mean shifts were 0.32 V off, where 0.25 was allowed and predicting no change gives 0.44. That supports a large change's direction, and not its size. The other quantities are unchecked. No measured shift was compared for Ra.", "limits": "There is no silicon channel, gate metal or fixed charge, and the layer was put at the interface by hand. The potentials have no explicit long-range electrostatics. PET-MAD's energies favour large dipoles more than r²SCAN's do, so it probably exaggerates differences between layers. The slab's free faces can set its gap. The melt's height is fixed by an assumed volume for each oxide, which the added thickness mostly repeats.", "note": "This is one small glass. Its step scatters from glass to glass by 0.6 to 1.2 V, depending on the layer, so only the mean of many is a prediction. A state's shares are as the DFT code divides it among the atoms, and another division would give other shares.", "zero_of_the_shifts": "The blank only adds HfO₂ to HfO₂, which should shift nothing, yet its vacuum step lies 0.26 ± 0.05 V from that of the stack with no layer, for an unknown cause. So the zero of these shifts is unsure by about that much, and those from the blank were mostly more negative than the measured ones.", "threshold_shift_of_all_cells_V": {"mean": -1.103, "standard_error": 0.084, "cells": 127, "mean_from_the_stack_with_no_layer": -0.842}, "r2SCAN": {"vacuum_step_hafnia_less_silica_eV": -0.484, "slab_gap_eV": 3.659, "highest_filled_state_shares": {"O": 0.96, "Si": 0.0, "Hf": 0.04, "Ra": 0.0, "La": 0.0}, "lowest_empty_state_shares": {"O": 0.45, "Si": 0.0, "Hf": 0.09, "Ra": 0.24, "La": 0.22}, "threshold_shift_V": -1.109, "largest_force_left_eV_per_angstrom": 0.078, "dopants": {"La": {"effective_coordination_number": 5.1, "oxygen_bond_angstrom": 2.395, "share_of_its_oxygens_on_Si": 0.33, "share_of_its_oxygens_on_Hf": 0.76}, "Ra": {"effective_coordination_number": 6.61, "oxygen_bond_angstrom": 2.881, "share_of_its_oxygens_on_Si": 0.25, "share_of_its_oxygens_on_Hf": 0.75}}, "Si_O_Si_bridges": 44, "oxygens_on_one_Si": 8, "O_O_bonds": 0}, "structure_from_the_learned_potentials": {"cell_angstrom": [10.5, 10.5, 30.0], "elements": "O O O Si O O Si O O Si Si Si O O Si Si O Si O Si O Si Si Si O O Si O Si O O O Si Si O O Si O O Si O O Si O O O O O O O O O O Si O Si Si O O Si O O O O O O O O Si O O O O O O O Hf Hf Hf Hf Hf Hf O Hf O Hf O O O O Hf O Hf O O O Hf O O Hf O O O O O O Hf Hf O O O O Hf Hf O O O O O O O O O O Hf O O O O O Hf Hf Hf Hf O Hf O Hf O O O O O Hf O O Ra O La La O O Ra O O O O Ra La O Ra La", "tags": "100100001000001110111101111100100010100001000010111100110001100001110101211222212111111212221122221122111111212121212111212221212211222212121221111111111111111111", "positions_angstrom": [[4.018, 6.135, 15.007], [1.394, 6.51, 7.574], [8.62, 4.161, 5.317], [0.621, 6.586, 11.059], [8.257, 10.079, 8.856], [5.277, 7.773, 5.788], [3.845, 8.242, 6.356], [9.301, 0.424, 6.755], [5.047, 8.362, 10.293], [4.896, 7.31, 9.067], [1.675, 0.043, 8.942], [8.517, 4.153, 8.444], [9.757, 8.275, 7.488], [2.667, 0.768, 7.905], [8.333, 10.305, 10.467], [7.1, 2.563, 11.18], [5.78, 2.374, 12.147], [6.628, 7.547, 6.642], [4.37, 5.969, 9.824], [0.818, 9.696, 11.578], [4.087, 2.094, 10.092], [7.358, 7.218, 13.276], [4.367, 3.67, 6.359], [5.621, 9.024, 11.654], [9.783, 9.88, 11.046], [1.664, 6.377, 14.017], [8.501, 5.204, 11.356], [0.925, 8.03, 11.794], [2.022, 5.938, 6.191], [6.277, 7.185, 8.209], [8.555, 8.189, 13.738], [3.202, 4.806, 6.225], [3.911, 0.792, 6.894], [8.727, 9.536, 7.406], [6.515, 2.746, 9.675], [3.847, 7.892, 7.96], [3.186, 7.0, 13.91], [3.892, 2.138, 5.936], [4.679, 3.568, 7.949], [0.535, 7.675, 8.294], [0.061, 2.708, 6.485], [7.94, 3.762, 11.91], [7.195, 4.681, 5.987], [7.486, 8.92, 6.574], [1.434, 8.998, 8.538], [0.747, 5.16, 5.474], [7.063, 6.097, 14.406], [3.81, 9.864, 6.114], [10.476, 7.036, 9.658], [8.112, 1.308, 11.107], [4.665, 10.133, 12.281], [3.136, 1.902, 12.626], [7.202, 4.192, 7.525], [10.064, 4.243, 6.136], [7.566, 6.396, 11.867], [3.538, 5.655, 11.191], [5.148, 2.332, 8.877], [7.341, 6.294, 5.926], [0.371, 0.977, 8.741], [4.175, 2.562, 11.642], [1.879, 10.394, 10.55], [2.702, 7.331, 5.602], [9.688, 4.899, 7.587], [8.979, 2.593, 8.561], [5.714, 4.137, 5.509], [1.124, 10.246, 13.048], [1.958, 5.714, 10.844], [8.356, 5.008, 9.774], [9.943, 1.676, 7.609], [7.124, 9.539, 11.208], [5.21, 1.019, 7.89], [6.029, 8.111, 12.959], [10.045, 0.749, 24.683], [1.312, 8.248, 19.242], [2.394, 0.044, 18.165], [1.296, 3.142, 22.668], [3.048, 4.56, 23.149], [1.295, 1.897, 24.255], [8.301, 7.142, 24.259], [7.671, 6.123, 16.413], [6.547, 4.561, 23.148], [10.118, 8.429, 17.859], [4.296, 7.732, 18.739], [0.467, 3.377, 19.645], [7.046, 4.113, 15.994], [6.247, 9.39, 17.685], [10.393, 10.494, 18.476], [8.307, 8.391, 22.676], [10.194, 4.914, 21.014], [1.297, 5.67, 22.868], [10.048, 9.806, 23.162], [1.299, 8.392, 22.675], [1.211, 10.36, 20.053], [10.03, 9.609, 16.172], [10.051, 8.438, 24.638], [3.047, 8.44, 24.631], [8.297, 1.895, 24.253], [3.045, 3.192, 24.624], [9.618, 7.101, 19.813], [8.256, 5.329, 20.163], [10.046, 3.191, 24.629], [4.796, 0.422, 22.865], [1.48, 7.853, 16.692], [8.96, 3.188, 19.553], [4.068, 3.687, 16.545], [6.668, 4.352, 20.951], [0.497, 0.878, 16.684], [3.288, 0.212, 13.754], [4.798, 5.674, 22.86], [4.778, 1.175, 14.738], [6.544, 3.191, 24.619], [6.983, 6.94, 20.348], [3.045, 9.808, 23.158], [8.258, 8.487, 20.539], [3.052, 5.997, 24.677], [1.629, 5.074, 19.271], [8.299, 0.418, 22.869], [7.757, 5.162, 18.246], [1.374, 1.797, 20.245], [5.155, 10.123, 19.162], [3.046, 0.752, 24.68], [4.502, 9.494, 16.55], [1.294, 0.42, 22.87], [4.794, 3.148, 22.665], [6.546, 9.809, 23.157], [9.495, 6.868, 16.625], [6.548, 5.998, 24.676], [6.514, 7.562, 16.871], [8.302, 3.142, 22.667], [8.299, 5.671, 22.865], [2.995, 8.745, 17.593], [4.616, 8.658, 20.552], [4.795, 1.897, 24.249], [4.8, 7.144, 24.255], [10.047, 5.996, 24.681], [10.048, 4.557, 23.153], [6.543, 9.53, 21.103], [1.298, 7.143, 24.26], [8.143, 9.072, 18.596], [6.549, 8.44, 24.629], [3.029, 9.74, 20.988], [4.798, 8.396, 22.673], [6.544, 0.751, 24.678], [1.251, 6.595, 20.553], [6.762, 0.732, 17.025], [9.496, 1.728, 15.696], [1.705, 5.01, 16.309], [3.164, 6.795, 20.89], [4.129, 1.384, 16.911], [5.247, 4.22, 14.624], [0.476, 2.795, 17.692], [9.954, 9.751, 21.018], [7.462, 0.238, 14.306], [3.039, 8.61, 14.127], [4.014, 4.198, 11.745], [3.808, 6.676, 12.407], [10.022, 5.617, 11.783], [7.108, 1.725, 20.644], [0.382, 8.29, 14.431], [2.147, 0.786, 15.515], [4.765, 5.257, 19.19], [8.255, 2.714, 17.271]]}, "structure_after_r2SCAN": {"cell_angstrom": [10.5, 10.5, 30.0], "elements": "O O O Si O O Si O O Si Si Si O O Si Si O Si O Si O Si Si Si O O Si O Si O O O Si Si O O Si O O Si O O Si O O O O O O O O O O Si O Si Si O O Si O O O O O O O O Si O O O O O O O Hf Hf Hf Hf Hf Hf O Hf O Hf O O O O Hf O Hf O O O Hf O O Hf O O O O O O Hf Hf O O O O Hf Hf O O O O O O O O O O Hf O O O O O Hf Hf Hf Hf O Hf O Hf O O O O O Hf O O Ra O La La O O Ra O O O O Ra La O Ra La", "tags": "100100001000001110111101111100100010100001000010111100110001100001110101211222212111111212221122221122111111212121212111212221212211222212121221111111111111111111", "positions_angstrom": [[4.106, 5.926, 14.88], [1.394, 6.51, 7.574], [8.62, 4.161, 5.317], [0.638, 6.537, 11.024], [8.257, 10.079, 8.856], [5.277, 7.773, 5.788], [3.845, 8.242, 6.356], [9.301, 0.424, 6.755], [5.069, 8.331, 10.299], [4.896, 7.31, 9.067], [1.675, 0.043, 8.942], [8.517, 4.153, 8.444], [9.757, 8.275, 7.488], [2.667, 0.768, 7.905], [8.354, 10.254, 10.477], [7.108, 2.519, 11.171], [5.788, 2.362, 12.137], [6.628, 7.547, 6.642], [4.372, 5.94, 9.762], [0.848, 9.644, 11.571], [4.098, 2.037, 10.084], [7.398, 7.098, 13.272], [4.367, 3.67, 6.359], [5.679, 8.941, 11.671], [9.819, 9.844, 11.029], [1.753, 6.219, 13.908], [8.518, 5.161, 11.34], [0.975, 7.978, 11.735], [2.022, 5.938, 6.191], [6.277, 7.185, 8.209], [8.63, 8.035, 13.698], [3.202, 4.806, 6.225], [3.911, 0.792, 6.894], [8.727, 9.536, 7.406], [6.521, 2.735, 9.666], [3.847, 7.892, 7.96], [3.268, 6.849, 13.843], [3.892, 2.138, 5.936], [4.679, 3.568, 7.949], [0.535, 7.675, 8.294], [0.061, 2.708, 6.485], [7.987, 3.704, 11.865], [7.195, 4.681, 5.987], [7.486, 8.92, 6.574], [1.434, 8.998, 8.538], [0.747, 5.16, 5.474], [7.131, 5.94, 14.36], [3.81, 9.864, 6.114], [10.468, 7.006, 9.635], [8.095, 1.25, 11.101], [4.721, 10.057, 12.272], [3.184, 1.822, 12.658], [7.202, 4.192, 7.525], [10.064, 4.243, 6.136], [7.56, 6.336, 11.827], [3.544, 5.595, 11.127], [5.148, 2.332, 8.877], [7.341, 6.294, 5.926], [0.371, 0.977, 8.741], [4.176, 2.505, 11.64], [1.891, 10.38, 10.542], [2.702, 7.331, 5.602], [9.688, 4.899, 7.587], [8.979, 2.593, 8.561], [5.714, 4.137, 5.509], [1.19, 10.14, 13.047], [1.964, 5.663, 10.769], [8.354, 5.011, 9.758], [9.943, 1.676, 7.609], [7.18, 9.442, 11.211], [5.21, 1.019, 7.89], [6.086, 8.034, 12.979], [10.276, 0.313, 24.645], [1.563, 7.896, 19.212], [2.644, -0.286, 18.186], [1.527, 2.706, 22.629], [3.28, 4.123, 23.111], [1.527, 1.461, 24.217], [8.533, 6.705, 24.22], [7.856, 5.861, 16.346], [6.779, 4.124, 23.11], [10.338, 8.074, 17.825], [4.601, 7.461, 18.682], [0.621, 3.04, 19.555], [7.305, 3.854, 15.797], [6.438, 9.129, 17.694], [10.655, 10.089, 18.436], [8.538, 7.955, 22.638], [10.396, 4.537, 20.965], [1.529, 5.234, 22.83], [10.28, 9.37, 23.123], [1.531, 7.955, 22.637], [1.449, 9.998, 20.042], [10.148, 9.282, 16.154], [10.283, 8.002, 24.6], [3.278, 8.004, 24.593], [8.528, 1.458, 24.215], [3.277, 2.756, 24.586], [9.837, 6.724, 19.688], [8.43, 4.928, 20.089], [10.278, 2.754, 24.591], [5.028, -0.015, 22.826], [1.665, 7.59, 16.66], [9.1, 2.88, 19.464], [4.308, 3.456, 16.62], [6.88, 3.988, 20.924], [0.592, 0.563, 16.647], [3.34, 0.071, 13.747], [5.03, 5.238, 22.822], [4.841, 1.018, 14.727], [6.776, 2.755, 24.581], [7.19, 6.584, 20.324], [3.277, 9.372, 23.119], [8.485, 8.101, 20.486], [3.283, 5.561, 24.639], [1.826, 4.711, 19.197], [8.531, -0.018, 22.831], [7.857, 4.867, 18.161], [1.501, 1.456, 20.188], [5.382, 9.864, 19.208], [3.278, 0.315, 24.642], [4.695, 9.239, 16.553], [1.526, -0.017, 22.832], [5.026, 2.712, 22.627], [6.778, 9.373, 23.119], [9.709, 6.52, 16.516], [6.78, 5.562, 24.638], [6.785, 7.369, 16.77], [8.534, 2.706, 22.629], [8.531, 5.235, 22.827], [3.209, 8.432, 17.581], [4.884, 8.314, 20.511], [5.027, 1.461, 24.211], [5.032, 6.708, 24.217], [10.279, 5.56, 24.643], [10.28, 4.121, 23.115], [6.793, 9.148, 21.077], [1.53, 6.706, 24.221], [8.341, 8.758, 18.582], [6.781, 8.004, 24.591], [3.265, 9.365, 20.966], [5.03, 7.96, 22.635], [6.776, 0.315, 24.639], [1.468, 6.233, 20.493], [6.863, 0.512, 17.065], [9.573, 1.358, 15.663], [1.81, 4.773, 16.243], [3.372, 6.423, 20.814], [4.271, 1.114, 16.919], [5.356, 3.988, 14.652], [0.616, 2.473, 17.608], [10.225, 9.314, 20.987], [7.497, 0.019, 14.305], [3.126, 8.457, 14.106], [3.976, 4.131, 11.678], [3.859, 6.632, 12.308], [10.04, 5.574, 11.76], [7.109, 1.347, 20.633], [0.459, 8.064, 14.396], [2.255, 0.53, 15.519], [4.919, 4.904, 19.209], [8.38, 2.455, 17.202]]}, "run_times": ["melt and quench of 2 cells with the learned potential PET-MAD, 64 runs (162 atoms): 2,928 to 5,736 s each on 4 vCPUs (AMD EPYC, Intel Xeon).", "r²SCAN relaxation, 128 runs (162 atoms): 255 to 2,929 s each on 16 vCPUs (AMD EPYC, Intel Xeon).", "HSE06 single point, 4 runs (162 atoms): 498 to 577 s each on 16 vCPUs (AMD EPYC)."]}